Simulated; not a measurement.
{"formula": "YMg2Pd2", "space_group": "I4/mmm", "property": "relaxed structure and formation energy", "method": {"name": "r²SCAN", "program": "dft", "known_error": "On alloys and other crystals with few anions or none in our tests, it missed measured formation enthalpies by 0.05 eV per atom and volumes by 1.5% on average. Its competing phases and elements may have used any of our builds. Put on one zero, their energies agreed within 0.13 meV per atom in nine of ten, but about one magnetic run in fifty ended in another state."}, "notes": ["A learned potential took the relaxation's first steps, and DFT finished it. No distortion of lower symmetry was looked for, except any that an order of spins or orbitals brings, so the crystal may be unstable against one.", "The hull is built from a list of measured and predicted phases of these elements, in the same method. Most of those were relaxed by a learned potential and then loosely by DFT, which in a few left the potential's cell as it was.", "In our tests the cohesive energies of 22 transition metals missed by 0.4 eV per atom on average, and a compound carries its elements' errors in proportion.", "The states at the Fermi level are averaged over about 0.1 eV.", "The formation energy is relative to hcp Y (ferromagnetic in r²SCAN, unlike the real metal; the moments lower that metal by about 40 meV per Y atom), hcp Mg and fcc Pd (ferromagnetic in r²SCAN, unlike the real metal; the moments lower that metal by about 10 meV per Pd atom).", "Our list of phases has no other structure of this formula, so none was compared."], "structure": {"cell": {"a": 4.033, "c": 12.354}, "sites": [["Y", "2a", 0, 0, 0], ["Mg", "4d", 0, 0.5, 0.25], ["Pd", "4e", 0, 0, 0.3929]], "relaxed_in": "r²SCAN", "before_relaxation": {"source": "a calculated one from the Alexandria database", "space_group": "I4/mmm", "cell": {"a": 4.047, "c": 12.51}, "sites": [["Y", "2a", 0, 0, 0], ["Mg", "4d", 0, 0.5, 0.25], ["Pd", "4e", 0, 0, 0.393]]}}, "values": {"formation_energy_eV_per_atom": -0.627, "energy_above_hull_meV_per_atom": 73, "cohesive_energy_eV_per_atom": 3.78, "band_gap_eV": 0.0, "states_at_fermi_level_per_eV_per_atom": 0.45, "unenhanced_sommerfeld_coefficient_mJ_per_K2_per_mol_of_atoms": 1.06, "density_g_per_cm3": 5.79, "volume_Å3_per_atom": 20.1, "magnetic_order": "none", "dimensions_of_bonding": 3, "is_polar": false, "nearest_neighbours_Å": {"Pd–Pd": 2.65, "Mg–Pd": 2.68, "Y–Pd": 3.14}, "neighbours": {"Y": "8 Pd at 3.14 Å and 8 Mg at 3.69 Å", "Mg": "4 Pd at 2.68 Å, 4 Mg at 2.85 Å and 4 Y at 3.69 Å", "Pd": "1 Pd at 2.65 Å, 4 Mg at 2.68 Å and 4 Y at 3.14 Å"}, "lowest_mixture_of_other_formulas": [{"formula": "YMgPd", "space_group": "P-62m", "share_of_atoms": 0.6, "formation_energy_eV_per_atom": -0.688, "structure_is_from": "the Materials Project"}, {"formula": "MgPd", "space_group": "Pm-3m", "share_of_atoms": 0.4, "formation_energy_eV_per_atom": -0.717, "structure_is_from": "the Materials Project"}], "energy_above_that_mixture_meV_per_atom": 73}, "notes_on_the_results": {"notes": ["No lower state came from starting with parallel or opposed spins."]}, "run_times": {"relaxation_and_ground_state": ["The learned potential PET-MAD, first guess at the structure, which DFT may not use (5 atoms): 11 s on 4 vCPUs (AMD EPYC).", "r²SCAN single point, 8 runs: from 5 s (5 atoms, 288 k-points, spin-polarised, light settings) to 17 s (10 atoms, 144 k-points, spin-polarised, light settings) on 4 vCPUs, summing to 65 s.", "r²SCAN single point (10 atoms, 144 k-points, spin-polarised, light settings): 7 s on 16 vCPUs (AMD EPYC).", "r²SCAN relaxation, 2 runs (5 atoms, 5 steps): 10 s (400 k-points) and 15 s (864 k-points) on 4 vCPUs.", "r²SCAN single point with band energies (5 atoms, 512 k-points, bands at 187 k-points): 11 s on 4 vCPUs (AMD EPYC).", "Together these used 9.3 vCPU-minutes."]}}